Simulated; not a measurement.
{"formula": "HgIn2Te4", "space_group": "I-4", "property": "an insulator's quasiparticle gap, as photoemission measures it", "method": {"name": "G₀W₀, starting from the crystal as relaxed in r²SCAN+rVV10", "program": "dft", "settings": {"start": "r²SCAN"}, "as_run": ["G₀W₀ from r²SCAN, by the DFT code, on the structure that r²SCAN+rVV10 relaxed in the DFT code, with the screening's full dependence on frequency and without spin–orbit coupling or phonons."], "by_quantity": ["band gap, least direct gap: G₀W₀ from r²SCAN"], "in_general": "One step of many-body perturbation theory corrects a starting functional's band edges for screened exchange and correlation. Excitons, phonons and spin–orbit coupling, which usually lower absorption edges, are left out. Started from r²SCAN it averaged 0.1 eV above 24 simple solids' measured gaps, and started from HSE06 0.3, scattering by 0.2. From r²SCAN, shallow filled d levels left gaps too narrow, by 1.4 eV in CuCl and 0.5 in ZnO, probably partly because our basis is incomplete. The DFT code calculates the quasiparticle levels. Our own scripts extrapolate them in plane waves and k-points, interpolate the corrections onto the crystal's denser bands, and for heavy atoms may estimate spin–orbit coupling from its effect in r²SCAN.", "caveats": ["Two orderings of Hg and In have been reported. This is the one in I-4, and the one in I-42m is calculated apart."]}, "notes": ["G₀W₀ from r²SCAN, by the DFT code, on the structure that r²SCAN+rVV10 relaxed in the DFT code, with the screening's full dependence on frequency and without spin–orbit coupling or phonons."], "values": {"band_gap_by_G₀W₀_from_r²SCAN_in_eV": 1.45, "least_direct_gap_by_G₀W₀_from_r²SCAN_in_eV": 1.45, "excess_of_the_least_direct_gap_over_the_band_gap_by_G₀W₀_from_r²SCAN_in_eV": 0}, "structure": {"cell": {"a": 6.284, "c": 12.457}, "sites": [["Hg", "2a", 0, 0, 0], ["In", "2b", 0, 0, 0.5], ["In", "2c", 0, 0.5, 0.25], ["Te", "8g", 0.2221, 0.2732, 0.6383]], "relaxed_in": "r²SCAN+rVV10", "starting_structure": "a measured one from the Crystallography Open Database"}, "notes_on_the_results": {"notes": ["Band gap by G₀W₀: 1.45 eV, direct, at Γ.", "In r²SCAN without rVV10, G₀W₀'s two edge states lie 0.99 eV apart. With bare exact exchange in place of r²SCAN's exchange and correlation they would lie 5.7 eV apart, so screening takes back 4.3 eV. The quasiparticles' weights Z are 0.76 at the top and 0.78 at the bottom.", "Convergence: 64 k-points, with the screening and the empty bands cut off at 100 eV, give an unconverged 1.40 eV. Extrapolating the mesh, from 32 and 64 points, changes that by +0.03 eV. Extrapolating the basis, by runs with harder PAW files and cutoffs of up to 260 eV on a coarser mesh, and by a remainder that is fitted to higher cutoffs in small cells, changes it by +0.02 eV. The numerical error is about ±0.06 eV, mostly from the basis.", "Spin–orbit coupling narrows r²SCAN's gap by 0.27 eV, and with its effect on each edge G₀W₀ would give about 1.18 eV."], "on_the_method": {"caveats": ["The numerical error is about ±0.06 eV, mostly from the basis."], "uncertainty_of_the_calculation": {"band gap": "0.06 eV"}}}, "run_times": {"this_calculation": ["G₀W₀@r²SCAN quasiparticle energies with their ground state, 3 runs (7 atoms): from 22 s (32 k-points, 614 bands, 100 eV screening cutoff) to 35 s (4 k-points, 2,405 bands, 260 eV screening cutoff) on 16 vCPUs, summing to 91 s.", "G₀W₀@r²SCAN quasiparticle energies with their ground state, 3 runs (7 atoms, 4 k-points): from 22 s (614 bands, 100 eV screening cutoff) to 69 s (1,247 bands, 165 eV screening cutoff) on 4 vCPUs (AMD EPYC), summing to 2.1 min.", "r²SCAN+rVV10 single point with band energies (7 atoms, 5×5×5 k-mesh, bands at 9 k-points): 22 s on 4 vCPUs (AMD EPYC).", "r²SCAN single point, 2 runs (7 atoms): 13 s (36 k-points) and 23 s (144 k-points) on 4 vCPUs (AMD EPYC).", "r²SCAN single point with band energies, 2 runs (7 atoms, 5×5×5 k-mesh): 10 s (bands at 3 k-points) and 47 s (bands at 80 k-points) on 4 vCPUs (AMD EPYC).", "r²SCAN+SOC single point with band energies (7 atoms, 75 k-points, with a search for the band edges over many further k-points): 21 s on 16 vCPUs (AMD EPYC).", "Together these used 46 vCPU-minutes."]}}